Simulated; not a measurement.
{"formula": "Y3Mg3AuZn2", "space_group": "P-62m", "property": "electric field gradients and quadrupole couplings", "method": {"name": "r²SCAN", "program": "dft", "known_error": "These runs use's own PAW data, which differ from the ground state's."}, "notes": ["The gradients are for atoms at rest. Vzz is the tensor's principal value of largest size. A coupling is the size of eQVzz/h, for the isotope's tabulated quadrupole moment Q (Stone, IAEA, INDC(NDS)-0833, 2021).", "Spin–orbit coupling is left out, which can move the gradients at and beside Au. In our tests it moved some heavy elements' by next to nothing, and Bi's in Bi₂Se₃ by over half."], "caution": "Some of these results are doubtful; see the notes after them.", "structure": {"cell": {"a": 7.505, "c": 4.186}, "sites": [["Y", "3f", 0.4113, 0, 0], ["Mg", "3g", 0.7556, 0, 0.5], ["Au", "1a", 0, 0, 0], ["Zn", "2d", "1/3", "2/3", 0.5]], "relaxed_in": "r²SCAN", "starting_structure": "a calculated one from the Open Quantum Materials Database"}, "values": {"sites": {"Y": {"Vzz_1e21_V_per_m2": -2.9, "asymmetry": 0.97}, "Mg": {"Vzz_1e21_V_per_m2": -0.16, "asymmetry": 0.91, "isotope": "25Mg", "quadrupole_coupling_size_MHz": 0.772, "highest_NQR_line_MHz": 0.207}, "Au": {"Vzz_1e21_V_per_m2": 6.06, "asymmetry": 0.0, "Vzz_axis": "along c", "isotope": "197Au", "quadrupole_coupling_size_MHz": 80.1, "highest_NQR_line_MHz": 40.0}, "Zn": {"Vzz_1e21_V_per_m2": 1.0, "asymmetry": 0.0, "isotope": "67Zn", "quadrupole_coupling_size_MHz": 2.96, "highest_NQR_line_MHz": 0.888}}}, "ground_state": {"method": "r²SCAN", "program": "dft", "energy_above_hull_meV_per_atom": 1, "magnetic_order": "none"}, "notes_on_the_results": {"notes": ["By Löwdin's projections in the DFT code, Au's d orbitals hold 9.72 electrons, and dxy + dx²−y² − (dxz + dyz)/2 − dz² is −0.04, with z along the axis of Vzz. These counts move charge from anions to cations, so they compare only between sites with like neighbours, and to about 0.03 electron. A positive imbalance makes Vzz more positive, but uneven p orbitals, which aren't counted, often outweigh it.", "The gradient at Au is less sure than the known error says. Those of linear gold(I) were 11 to 38% too small, and those of square-planar gold(III) up to 1.9 mm/s off, most of all where the measured one is near zero.", "At Y, Mg and Zn, a coarser mesh of k-points may change the gradient by up to a quarter, or by 0.04 × 10²¹ V/m² where it is small.", "Where the asymmetry is near 1, Vzz's sign and axis say little."]}, "run_times": {"this_property": ["r²SCAN single point with electric field gradients (9 atoms, 2,420 k-points): 2.4 min on 4 vCPUs (Intel Xeon).", "r²SCAN single point with electric field gradients on a coarser k-mesh as a check (9 atoms, 1,215 k-points): 41 s on 4 vCPUs (Intel Xeon).", "r²SCAN single point (9 atoms, 588 k-points): 28 s on 4 vCPUs (AMD EPYC).", "Together these used 14 vCPU-minutes."]}}